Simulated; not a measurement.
{"material": "amorphous ZrO₂", "defect": "Zn in place of Zr", "method": "These results are calculated by density functional theory, in the hybrid HSE06 unless a key names another functional. The film is modelled by 6 periodic cells, with no surface, which were chosen from 12 for a low energy and a wide gap. First the learned potential PET-MAD-S 1.6 quenched them from the melt at about 70 K/ps, with springs to keep hot anions from pairing. r²SCAN then aged each by keeping whichever of over 100 local disturbances lowered it, and r²SCAN+rVV10 relaxed it to zero stress. Plain r²SCAN then relaxed its atoms once more. Each site is a random Zr atom of a cell. The film only relaxes about the defect, and isn't melted or annealed with it, so an impurity that was there during growth may be bonded otherwise. Our plane-wave PAW DFT code relaxed each charge at fixed volume and spin, first in r²SCAN (500 eV) from distorted starts and from the neighbouring charges' structures, and then in HSE06 (450 eV) from the best of those, at Γ. Spin–orbit coupling and zero-point motion are left out. Charged cells have Kumagai and Oba's correction, and vertical levels that of Gake et al., both in our own code, with the film's dielectric constants from perturbation theory in r²SCAN, at Γ in one to three of its cells.", "known_error": "In our tests, mostly on vacancies, H and main-group guests in oxides and nitrides, a site's thermodynamic level in HSE06 moved by 0.05 eV in VASP at the same structures (root mean square), by 0.2 in a cell four times as large, and by 0.2 with 60% more starts, which moved a mean of six sites by 0.1. Most hardly moved, and a few by 1 eV or more. Those starts moved HSE06's vertical levels by 0.4 eV, and formation energies in both HSE06 and r²SCAN by 0.2, apart from two sites in Si₃N₄. Where we compared them, HSE06's gaps of such cells lay from about 1.5 eV under measured ones (SiO₂ and AlN) to about 1 over (Nb₂O₅), so whether a level near an edge is in a real film's gap isn't settled.", "check_against_measurements": "In HSE06, eleven vertical levels in amorphous oxides were 0.9 eV from measured absorption, photoemission and detrapping energies (root mean square), which misses our bar of 0.6, though an absorption also has the attraction that these leave out. The error in a change was 1.2 eV, against 2.1 for predicting none. HSE06's thermodynamic levels in two silicate glasses failed against redox potentials in melts: under 80% of pairs were in order, and changes were worse than predicting none. A melt compensates each charge and these cells don't, and the errors follow the defect's charge, by about 1 eV for each unit.", "definitions": "A level is the Fermi level at which two relaxed charges are equal in energy, whatever barrier lies between them. A vertical level keeps the atoms of its first charge, and has no attraction between electron and hole. Each method's edges are its own highest filled and lowest empty levels of the same cell with nothing added. They can be tail states, and they and the film's own traps can lie on the miscoordinated atoms that a fast quench leaves. U is the level at which a charge gains an electron less that at which it loses one. It is given only at sites where every carrier is on or beside the defect, and the spin on the Zn changes in both steps with no bond between anions made or broken, so its mean needn't be the difference of the mean levels. A carrier counts as spread if under about half of it lies in a sphere of 15 atoms' volume. So small a cell can't hold a shallow, hydrogen-like state. A state with no unpaired electron is spin-restricted. Each method has its own state of each charge, which is the lowest that it found, except that one with a spread carrier has to be 0.7 eV lower to count, and one with a carrier trapped elsewhere 0.5 eV. Charges that weren't tried can be lower, as the film itself can trap further carriers. A bond is any contact within 0.45 Å of the covalent radii's sum that no third atom bridges at over 80°. Formation energies have the Fermi level at the method's own valence edge, and exchange atoms with hcp Zn and ω-Zr. They leave out what the glass itself gained, where undoing the defect shows a gain. If the Zn held all the change, its formal valence would be the charge plus 4.", "charges_tried": ["0", "−1", "−2"], "sites": 6, "levels": [{"charges": "0/−1", "above_valence_edge_in_hse06_ev": {"mean": 2.1, "standard_deviation": 0.27, "sites": 6}, "below_conduction_edge_in_hse06_ev": {"mean": 3.11, "standard_deviation": 0.25, "sites": 6}, "above_valence_edge_by_site_in_hse06_ev": [1.97, 2.4, 2.47, 1.8, 2.02, 1.93], "above_valence_edge_where_all_carriers_are_on_or_beside_the_defect_in_hse06_ev": {"mean": 2.16, "standard_deviation": 0.25, "sites": 5}, "above_valence_edge_in_r2scan_ev": {"mean": 1.03, "standard_deviation": 0.32, "sites": 6}, "notes_on_hse06": ["At 5 of the 6 sites the spin changes on the atoms beside the Zn, and hardly on the Zn itself.", "At 1 of the 6 sites a carrier lies mainly on the film's atoms beyond the defect's first neighbours at charge 0 and −1, in a trap that the film has anyway or that the defect made."]}, {"charges": "−1/−2", "above_valence_edge_in_hse06_ev": {"mean": 1.43, "standard_deviation": 0.28, "sites": 6}, "below_conduction_edge_in_hse06_ev": {"mean": 3.78, "standard_deviation": 0.33, "sites": 6}, "above_valence_edge_by_site_in_hse06_ev": [1.42, 1.18, 1.95, 1.21, 1.31, 1.49], "above_valence_edge_where_all_carriers_are_on_or_beside_the_defect_in_hse06_ev": {"mean": 1.47, "standard_deviation": 0.29, "sites": 5}, "above_valence_edge_in_r2scan_ev": {"mean": 0.74, "standard_deviation": 0.26, "sites": 6}, "notes_on_hse06": ["At 5 of the 6 sites the spin changes on the atoms beside the Zn, and hardly on the Zn itself.", "At 1 of the 6 sites a carrier lies mainly on the film's atoms beyond the defect's first neighbours at charge −1, in a trap that the film has anyway or that the defect made."]}, {"charges": "0/−2", "above_valence_edge_in_hse06_ev": {"mean": 1.76, "standard_deviation": 0.24, "sites": 6}, "below_conduction_edge_in_hse06_ev": {"mean": 3.45, "standard_deviation": 0.25, "sites": 6}, "above_valence_edge_by_site_in_hse06_ev": [1.69, 1.79, 2.21, 1.5, 1.67, 1.71], "above_valence_edge_where_all_carriers_are_on_or_beside_the_defect_in_hse06_ev": {"mean": 1.81, "standard_deviation": 0.23, "sites": 5}, "above_valence_edge_in_r2scan_ev": {"mean": 0.89, "standard_deviation": 0.26, "sites": 6}, "notes_on_hse06": ["At 1 of the 6 sites a carrier lies mainly on the film's atoms beyond the defect's first neighbours at charge 0, in a trap that the film has anyway or that the defect made."]}], "vertical_levels": [{"from_charge": "−1", "to_charge": "0", "above_valence_edge_in_hse06_ev": {"mean": -0.01, "sites": 1}, "below_conduction_edge_in_hse06_ev": {"mean": 5.15, "sites": 1}, "above_valence_edge_by_site_in_hse06_ev": [null, null, -0.01, null, null, null], "notes_on_hse06": ["At 5 of the 6 sites there is no value, as a carrier lay away from the defect, the orbital nearest the gap wasn't the defect's, the changed state wasn't found on it, or a calculation failed. The mean leaves such sites out.", "At 1 of the 6 sites it lies within the valence band."]}, {"from_charge": "−1", "to_charge": "−2", "above_valence_edge_in_hse06_ev": {"mean": 3.21, "standard_deviation": 0.33, "sites": 5}, "below_conduction_edge_in_hse06_ev": {"mean": 2.05, "standard_deviation": 0.39, "sites": 5}, "above_valence_edge_by_site_in_hse06_ev": [3.1, 2.74, 3.55, null, 3.49, 3.15], "notes_on_hse06": ["At 1 of the 6 sites there is no value, as a carrier lay away from the defect, the orbital nearest the gap wasn't the defect's, the changed state wasn't found on it, or a calculation failed. The mean leaves such sites out."]}, {"from_charge": "−2", "to_charge": "−1", "above_valence_edge_in_hse06_ev": {"mean": 0.29, "standard_deviation": 0.19, "sites": 4}, "below_conduction_edge_in_hse06_ev": {"mean": 4.97, "standard_deviation": 0.26, "sites": 4}, "above_valence_edge_by_site_in_hse06_ev": [0.21, 0.19, 0.57, null, null, 0.18], "notes_on_hse06": ["At 2 of the 6 sites there is no value, as a carrier lay away from the defect, the orbital nearest the gap wasn't the defect's, the changed state wasn't found on it, or a calculation failed. The mean leaves such sites out."]}], "states_in_hse06": [{"charge": "0", "sites_by_where_its_carriers_lie": {"on or beside the defect": 5, "some trapped elsewhere in the film": 1}, "sites_where_it_is_the_lowest_of_the_charges_tried_somewhere_in_the_gap": 6, "sites_by_unpaired_electrons": {"0": 6}, "sites_with_a_new_bond_between_anions": {"O–O": 6}, "the_guests_spin_and_bonds_are_of": "the 5 of these sites with no carrier elsewhere", "bonds_of_the_added_Zn": {"O": {"mean_number": 4.4, "mean_length_angstrom": 2.02}}, "formation_energy_in_r2scan_ev": {"mean": 8.77, "standard_deviation": 0.45, "sites": 6}}, {"charge": "−1", "sites_by_where_its_carriers_lie": {"on or beside the defect": 5, "some trapped elsewhere in the film": 1}, "sites_where_it_is_the_lowest_of_the_charges_tried_somewhere_in_the_gap": 0, "sites_by_unpaired_electrons": {"1": 6}, "sites_by_element_with_most_spin": {"O": 6}, "the_guests_spin_and_bonds_are_of": "the 5 of these sites with no carrier elsewhere", "spin_on_the_added_Zn_where_the_state_has_unpaired_electrons": {"mean": 0.01, "standard_deviation": 0.01, "sites": 5}, "bonds_of_the_added_Zn": {"O": {"mean_number": 4.8, "mean_length_angstrom": 2.06}}, "formation_energy_in_r2scan_ev": {"mean": 9.8, "standard_deviation": 0.41, "sites": 6}}, {"charge": "−2", "sites_where_it_is_the_lowest_of_the_charges_tried_somewhere_in_the_gap": 6, "sites_by_unpaired_electrons": {"0": 6}, "bonds_of_the_added_Zn": {"O": {"mean_number": 5.0, "mean_length_angstrom": 2.07}}, "formation_energy_in_r2scan_ev": {"mean": 10.54, "standard_deviation": 0.4, "sites": 6}}], "film": {"cells": 6, "atoms_in_a_cell": {"O": 72, "Zr": 36}, "atoms_of_all_its_cells_by_number_of_bonds_in_r2scan": {"O": {"2": 12, "3": 262, "4": 156, "5": 2}, "Zr": {"5": 6, "6": 79, "7": 109, "8": 21, "9": 1}}, "density_in_r2scan_rvv10_g_per_cm3": 5.51, "static_dielectric_constant_in_r2scan": 21.55, "electronic_dielectric_constant_in_r2scan": 4.72, "gap_in_hse06_ev": 5.21, "gap_in_r2scan_ev": 4.05, "cells_found_to_trap_one_hole_stably_with_nothing_added_in_hse06": "6 of 6", "level_of_that_hole_above_valence_edge_in_hse06_ev": {"mean": 0.97, "standard_deviation": 0.06, "sites": 6}, "cells_found_to_trap_one_electron_stably_with_nothing_added_in_hse06": "6 of 6", "level_of_that_electron_above_valence_edge_in_hse06_ev": {"mean": 4.61, "standard_deviation": 0.12, "sites": 6}}, "run_times": ["a batch of r²SCAN relaxations in our DFT code, 76 runs (108 atoms): 10 to 590 s each on 16 vCPUs (AMD EPYC).", "a batch of HSE06 relaxations in our DFT code, 44 runs (108 atoms): 42 to 1,284 s each on 16 vCPUs (AMD EPYC).", "a batch of HSE06 single points in our DFT code, 5 runs (108 atoms): 149 to 281 s each on 16 vCPUs (AMD EPYC)."]}